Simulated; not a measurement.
{"kind": "the pinning of a ferroelectric domain wall by a point defect", "material": "Hf₀.₅Zr₀.₅O₂ (ordered, in planes that alternate along c)", "phase": "the polar orthorhombic phase (Pca2₁), with its long axis a, its polar and spacer layers of oxygen stacked along b, and its polar axis c. Its non-polar parent is taken as the cubic fluorite", "condition": "on its own relaxed lattice", "wall": "180° wall on (010), with the tetragonal pattern reversed and the polar layers in register, which is locally Pbca", "domains": "B is A under the operation (a,b,−c) about a cation's site of the cubic fluorite. The tetragonal pattern is the oxygen columns' alternating shift along a.", "route": "As the wall moves, the threefold oxygens pass through the cations' plane, into the next tetrahedron along c. A layer that is half switched shears towards the monoclinic phase, and isn't counted as a form of this wall.", "defect": "B in place of Hf, with a charge of −1", "site": "at (0, 0, 0) of the non-polar parent's cell", "method": "Plane-wave PAW DFT at 0 K, with no applied field and no zero-point energy, in our DFT code, whose builds are named with the runs below. The main method is r²SCAN+rVV10, on whose forces the structures were relaxed. The periodic cell has 168 sites and two walls, and is 35 Å long. Its vectors are held at the clean cell's, midway through a step. The defect repeats every 7.3 Å along the wall, one to 53 Å², and every energy is for that area. A uniform background balances its charge, with no correction. Its images make a charged sheet, whose field can attract a wall that is more polarisable than a domain. One wall was put at 4 places, 5.0 Å apart. At each, the defect began on its own site, wherever the switching had carried that, and its diffusion wasn't searched. Deep in a domain the defect lies 11.3 Å or more from either wall. Each time DFT relaxed it, the learned potential PET-MAD then relaxed 11 shaken copies, and DFT tried the lowest other forms that it found, and those from the wall's other places, if any. PET-MAD also relaxed up to 10 starts each time with one nearby oxygen moved by about 1 Å. DFT tried up to three low forms from those, and any like forms from the other places, short of a hop, which lowered 3 of the 6 structures, by up to 0.14 eV. A wall's stated distance leaves out any slide or lean of under a fifth of a step. At its lowest place, the host's moves and any empty site count from a clean cell whose wall lies only about there, which can shift them by 0.1 Å or more. A climbing elastic band joins each place to the next. It began on the clean wall's path, and on another too where PET-MAD found a lower one from other orders of the moving rows. Those bands passed a lower form, which was relaxed as a further place, without shaken copies. Its band was split there, and the parts were relaxed again. The values in r²SCAN, PBEsol, LDA and HSE06 are single points on the main method's structures, stretched to each one's own lattice, which tend to agree better than separate relaxations would. Our DFT code's energies are on a shifted 2×2×1 k-mesh, at a cutoff of 540 eV (510 in HSE06). Its search for lower electronic states was on for each of those points, which were closed shells, without spin.", "numerical_checks": "For 55 cases in AlN, GaN and ZnO, a cell of 1.5 or 2 times the area, with longer columns, changed 54 bindings by 0.012 eV on average (7% of their mean size, and 0.15 eV at most, though some under 0.04 eV rose by half or more), and one by 0.22 eV, or 46% (GaN's N vacancy with a charge of +3, which took another form in the wider cell). But the barrier through the defect, less the clean wall's, fell in 46 of the 47 that have one, on average by about 100% of its mean size, and in nine enough to change its sign. For three defects in PbTiO₃, at 2.25 times the area, those two changes were 27% and 87%. For six at HfO₂'s Pbca wall, at twice the area, they were 7% and 104%, and for a charged vacancy the second changed sign. At another of HfO₂'s (010) walls three bindings fell by 8 to 38%, most for a charged vacancy that had held the wall partway through a step. So barriers, and such bindings, hold only for the cell that is named. Other walls of fluorites, and the niobates, hadn't been compared so. In 16 cases VASP's bindings on the same structures differed by 4% on average. Three times as many shaken copies changed none of 15 defects in AlN, HfO₂ and PbTiO₃ by over 1 meV, but shakes can miss a lower form altogether. Only fluorites can have had such starts, and the method says if they did. ", "series": ["The 180° wall on (010), with the tetragonal pattern reversed and the polar layers in register, which is locally Pbca, moving so that the threefold oxygens pass through the cations' plane, into the next tetrahedron along c, in Hf₀.₅Zr₀.₅O₂ (ordered, in planes that alternate along c), on its own relaxed lattice, with a defect at (0, 0, 0) of the non-polar parent's cell, in a supercell of 168 sites, changing the defect", "The 180° wall on (010), with the tetragonal pattern reversed and the polar layers in register, which is locally Pbca, moving so that the threefold oxygens pass through the cations' plane, into the next tetrahedron along c, with B in place of a cation, with a charge of −1, at (0, 0, 0) of the non-polar parent's cell, in a supercell of 168 sites, changing the crystal"], "lab_check": "No measured wall energy, barrier or binding energy was found for HfO₂ or ZrO₂, so these values are unchecked. Of the first twelve 180° walls calculated in Hf₀.₅Zr₀.₅O₂, the main method's lowest is the one that is locally Pbca, which is the one that has been imaged (PMC8814215). That is a weak test, since earlier calculations agree. A preprint's line scans find more La at two of HfO₂'s walls than in the domains (arXiv:2603.15041), and our mark, set beforehand, was that La paired with a vacancy binds by over 0.05 eV at more than half of the walls. It does so at four of the six that were calculated, one of them by only 0.07 eV, and the other two give no binding, since the vacancy hops. That too is weak, as it tests only a sign, and our rule for telling a hop was settled after those runs.", "frame": "The wall lies in the xy plane, with the domain A above it and B below, and a step moves it upwards, so that B grows. From the non-polar parent, A's cations are shifted against its anions towards +x, and B's towards −x, and at a 90° wall both towards +z as well. A row is a line of atoms along x.", "meanings": "The binding energy is how far the lowest of the wall's places lies below the defect deep in the domain that it prefers. It's about zero or negative for a defect that repels the wall. The highest climb is the largest rise from any place to a later one as the wall passes, where steps beyond those calculated are taken to have the clean barrier.", "binding_energy_eV": {"r²SCAN+rVV10": 0.364, "r²SCAN": 0.389, "PBEsol": 0.245, "LDA": 0.18, "HSE06": 0.36}, "energy_deep_in_B_less_that_deep_in_A_eV": {"r²SCAN+rVV10": 0.001, "r²SCAN": 0.0, "PBEsol": 0.0, "LDA": 0.001, "HSE06": 0.001}, "clean_wall's_barrier_eV": {"r²SCAN+rVV10": 0.743, "r²SCAN": 0.774, "PBEsol": 0.729, "LDA": 0.766, "HSE06": 0.849}, "barrier_of_the_step_through_the_defect_upwards_and_downwards_eV": {"r²SCAN+rVV10": [1.928, 1.902], "r²SCAN": [1.912, 1.903], "PBEsol": [1.952, 1.928], "LDA": [2.081, 2.045], "HSE06": [2.053, 2.06]}, "highest_climb_to_pass_the_defect_upwards_and_downwards_eV": {"r²SCAN+rVV10": [1.957, 1.957], "r²SCAN": [1.939, 1.94], "PBEsol": [1.975, 1.973], "LDA": [2.107, 2.103], "HSE06": [2.081, 2.081]}, "agreement": "The methods agree on the sign of the defect's binding energy to the wall, and span 54% of the largest value. The methods agree on the sign of the barrier of the step through the defect, as the mean of its two directions, less the clean wall's, and span 13% of the largest value. The methods agree on the sign of the highest climb to pass the defect, in the harder direction, less the clean wall's barrier, and span 13% of the largest value.", "as_the_wall_passes": {"states": ["defect deep in A", "wall 8.8 Å below the defect", "top of band 1", "wall 3.8 Å below the defect", "top of band 2", "wall 1.2 Å above the defect", "top of band 3", "wall 5.3 Å above the defect", "top of band 4", "wall 6.3 Å above the defect", "defect deep in B"], "energies_eV": {"r²SCAN+rVV10": [0.0, -0.364, 0.44, -0.335, 1.593, -0.309, 0.483, -0.364, 1.487, -0.002, 0.001], "r²SCAN": [0.0, -0.388, 0.447, -0.361, 1.551, -0.352, 0.475, -0.389, 1.516, -0.005, 0.0], "PBEsol": [0.0, -0.245, 0.536, -0.222, 1.73, -0.198, 0.58, -0.243, 1.577, -0.003, 0.0], "LDA": [0.0, -0.18, 0.637, -0.155, 1.926, -0.119, 0.69, -0.177, 1.628, 0.0, 0.001], "HSE06": [0.0, -0.359, 0.554, -0.332, 1.721, -0.339, 0.568, -0.36, 1.687, -0.009, 0.001]}}, "in_r²SCAN+rVV10": {"clean_wall_energy_mJ_per_m2": -31, "single_domain": {"lattice_Å": {"a": 5.251, "b": 5.039, "c": 5.063}, "change_of_polarisation_as_the_wall_passes_by_Berry_phases_µC_per_cm2": 134.4}, "deep_in_A": {"B in place of Hf": {"distances_to_the_nearest_counter_ions_Å": [1.46, 1.49, 1.49, 1.56, 3.1, 3.13, 3.28, 3.31], "Bader_charge": 2.43}, "furthest_move_of_a_host_atom": "O, by 0.61 Å"}, "deep_in_B": {"B in place of Hf": {"distances_to_the_nearest_counter_ions_Å": [1.46, 1.49, 1.49, 1.56, 3.1, 3.13, 3.28, 3.31], "Bader_charge": 2.43}, "furthest_move_of_a_host_atom": "O, by 0.61 Å"}, "at_the_lowest_of_the_wall's_places": {"B in place of Hf": {"distances_to_the_nearest_counter_ions_Å": [1.38, 1.39, 1.39, 2.92, 2.95, 2.99, 3.11, 3.15], "Bader_charge": 2.42}, "furthest_move_of_a_host_atom": "O, by 0.34 Å"}}, "from_the_last_filled_level_to_the_first_empty_one_on_the_k-mesh_deep_in_A_deep_in_B_and_at_the_lowest_place_eV": {"about": "The charged sheet bends the bands across this cell, which can narrow these by 1 eV or more, and in a squat cell its images can widen them. So they're neither the crystal's gap nor a lone defect's level.", "r²SCAN+rVV10": [4.03, 4.03, 3.82], "HSE06": [5.1, 5.09, 4.86], "with_the_walls_and_no_defect": {"r²SCAN+rVV10": 4.6, "HSE06": 5.72}}, "structure_in_r²SCAN+rVV10": {"about": "The atoms within 3.9 Å of the defect at the lowest of the wall's places, in Å from it.", "atoms": ["B 0.000 0.000 0.000", "O 0.662 -1.099 -0.498", "O 0.690 1.205 0.091", "O -1.388 0.076 0.073", "Hf 0.083 2.324 -1.582", "O -1.149 0.877 -2.533", "O 1.378 0.699 -2.515", "Zr -2.432 -0.743 -1.544", "O -1.118 0.883 2.634", "O -1.109 -1.945 2.164", "Zr 2.668 -0.669 -1.477", "O -1.775 -2.531 -0.602", "Zr -2.283 1.898 1.273", "O 1.574 0.859 2.697", "O -1.716 2.789 -0.567", "Hf 0.072 -3.019 -1.444", "O 3.447 0.164 0.153", "O 1.566 -2.089 2.263", "Zr 2.742 1.883 1.296", "O -1.175 -1.758 -2.931", "O 1.337 -1.948 -2.815", "Hf 0.105 -0.360 -3.856"]}, "run_times": ["r²SCAN+rVV10 relaxation of the unit cell in our DFT code, with starts or steps proposed by the learned potential PET-MAD, and its Berry phases (12 atoms): 55 s on 8 vCPUs (AMD EPYC).", "r²SCAN+rVV10 relaxations and elastic bands of a clean wall in our DFT code, with starts or steps proposed by the learned potential PET-MAD (84 atoms): 2,424 s on 8 vCPUs (AMD EPYC).", "r²SCAN+rVV10 single points in our DFT code, with a search for lower electronic states (84 atoms): 437 s on 8 vCPUs (AMD EPYC).", "r²SCAN+rVV10 relaxations and elastic bands of the clean wall in the defect's cell, in our DFT code, with starts or steps proposed by the learned potential PET-MAD (168 atoms): 2,375 s on 16 vCPUs (AMD EPYC).", "r²SCAN+rVV10 relaxations of the defect with the wall at one place, in our DFT code, with starts or steps proposed by the learned potential PET-MAD, 7 runs (168 atoms): 37 to 528 s each on 16 vCPUs (AMD EPYC, Intel Xeon).", "r²SCAN+rVV10 relaxations in our DFT code, where the defect's forms at the wall's places differed, from each other's, 3 runs: 5 to 19 s each on 16 vCPUs (AMD EPYC, Intel Xeon).", "a search by the learned potential PET-MAD for forms of the defect with one anion moved far, and r²SCAN+rVV10 relaxations in our DFT code of any low ones, 6 runs (168 atoms): 89 to 405 s each on 16 vCPUs (AMD EPYC, Intel Xeon).", "r²SCAN+rVV10 elastic bands of one step of the wall, in our DFT code, with starts or steps proposed by the learned potential PET-MAD, 3 runs (168 atoms): 1,788 to 8,137 s each on 16 vCPUs (Intel Xeon).", "r²SCAN+rVV10 elastic band in our DFT code, repeated with more images, with starts or steps proposed by the learned potential PET-MAD, 2 runs (168 atoms): 913 to 1,137 s each on 16 vCPUs (Intel Xeon).", "r²SCAN+rVV10 single points in our DFT code, with a search for lower electronic states, 2 runs (168 atoms): 890 to 2,544 s each on 16 vCPUs (AMD EPYC, Intel Xeon).", "r²SCAN relaxation of the unit cell in our DFT code, with starts or steps proposed by the learned potential PET-MAD, and its Berry phases (12 atoms): 61 s on 8 vCPUs (AMD EPYC).", "r²SCAN single points in our DFT code, with a search for lower electronic states, 2 runs (168 atoms): 510 to 1,614 s each on 16 vCPUs (AMD EPYC, Intel Xeon).", "PBEsol relaxation of the unit cell in our DFT code, with starts or steps proposed by the learned potential PET-MAD, and its Berry phases (12 atoms): 62 s on 8 vCPUs (AMD EPYC).", "PBEsol single points in our DFT code, with a search for lower electronic states, 2 runs (168 atoms): 117 to 902 s each on 16 vCPUs (AMD EPYC, Intel Xeon).", "LDA relaxation of the unit cell in our DFT code, with starts or steps proposed by the learned potential PET-MAD, and its Berry phases (12 atoms): 55 s on 8 vCPUs (AMD EPYC).", "LDA single points in our DFT code, with a search for lower electronic states, 2 runs (168 atoms): 130 to 460 s each on 16 vCPUs (AMD EPYC).", "HSE06 relaxation of the unit cell in our DFT code, with starts or steps proposed by the learned potential PET-MAD (12 atoms): 60 s on 8 vCPUs (AMD EPYC).", "HSE06 single points in our DFT code, with a search for lower electronic states (168 atoms): 93 s on one H200.", "HSE06 single points in our DFT code, with a search for lower electronic states (168 atoms): 13,631 s on 16 vCPUs (AMD EPYC)."]}